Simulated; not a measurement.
{"formula": "SnS2", "space_group": "P-3m1", "property": "the optical frequencies, with the atoms that move in each", "method": {"name": "lattice dynamics at Γ, starting from the crystal as relaxed in PBE0", "program": "our DFT code", "run_in": "PBE0", "as_run": ["Our DFT code calculated the vibrations at Γ by perturbation theory in PBE0, for the relaxed crystal."], "in_general": "The harmonic frequencies at the zone centre of the primitive cell are calculated in the ground state's own method and magnetic order, for a metal or an insulator. They leave out the longitudinal shift, anharmonicity and the rest of the zone, so they can't show that a crystal is stable. Against 15 or more crystals' measurements, r²SCAN's and HSE06's highest frequency was typically 2 or 3% off, more if soft. Our DFT code gives the force constants, or VASP the forces on displaced atoms, from which our own scripts take them. The scripts impose the crystal's symmetry and the acoustic sum rule, and find the modes."}, "notes": ["Our DFT code calculated the vibrations at Γ by perturbation theory in PBE0, for the relaxed crystal."], "values": {"lowest_optical_vibration_at_Γ_in_cm⁻¹": 201, "highest_vibration_at_Γ_without_the_longitudinal_shift_in_cm⁻¹": 356}, "structure": {"cell": {"a": 3.663, "c": 6.807}, "sites": [["Sn", "1a", 0, 0, 0], ["S", "2d", "1/3", "2/3", 0.2124]], "relaxed_in": "PBE0", "starting_structure": "a measured one from the Crystallography Open Database"}, "notes_on_the_results": {"notes": ["Optical vibrations at Γ in cm⁻¹, each with the element that has the largest share of its kinetic energy: 201 (×2, 100% S), 209 (×2, 65% S), 319 (100% S), 356 (65% S). In a polar crystal these are the transverse frequencies.", "Each element's frequency in cm⁻¹, if one of its atoms moved in every primitive cell, all in step, with the other atoms held, as a root mean square over sites and directions: Sn 158 and S 232. That leaves out the forces between an atom and its own copies, the nearest 3.7 Å away, so an atom that moved alone could be far faster. The root mean square of all the frequencies at Γ, with the three acoustic ones as zero, is 210 cm⁻¹."]}, "run_times": {"this_calculation": ["Our DFT code, PBE0 DFPT Γ-point phonons with their ground state (3 atoms, 243 k-points): 2.0 min on 16 vCPUs (Intel Xeon)."]}}